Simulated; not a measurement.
{"formula": "CoCO3", "space_group": "R-3c", "property": "band gap", "method": {"name": "HSE06, without phonons or spin–orbit coupling", "program": "dft", "known_error": "In our tests on 44 magnetic insulators of 3d metals, HSE06 missed the measured gap, mostly an edge of absorption, by 0.7 eV on average, and was usually too wide."}, "notes": ["Excitations within a partly filled d shell can absorb light far below this gap.", "Coordinates of k are in the reciprocal axes of the conventional cell.", "The remaining notes are on the crystal's structure and ground state.", "r²SCAN+U can choose the wrong magnetic order, or give one to a crystal that really has none."], "structure": {"cell": {"a": 4.673, "c": 14.861}, "sites": [["Co", "6b", 0, 0, 0], ["C", "6a", 0, 0, 0.25], ["O", "18e", 0.275, 0, 0.25]], "relaxed_in": "r²SCAN+U (U = 2.3 eV on Co)", "starting_structure": "a measured one from the Crystallography Open Database"}, "values": {"band_gap_eV": 4.41, "gap_type": "indirect", "valence_top_at": "zone-boundary point k = (0, 0.5, 1)", "conduction_bottom_at": "zone-boundary point k = (0, 0, 1.5)", "least_direct_gap_eV": 4.73, "least_direct_gap_at": "zone-boundary point k = (0, 0.5, 1)", "sizes_of_the_largest_moments_within_atomic_spheres_μB": {"Co": 2.66}}, "ground_state": {"method": "r²SCAN+U", "program": "dft", "energy_above_hull_meV_per_atom": 0, "band_gap_eV": 3.23, "magnetic_order": "antiferromagnetic"}, "run_times": {"this_property": ["HSE06 single point (10 atoms, 4×4×4 k-mesh, spin-polarised): 17 s on 16 vCPUs (AMD EPYC)."]}}